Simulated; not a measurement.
{"formula": "Tl5Pb3Br12", "space_group": "P-62m", "property": "relaxed structure and formation energy", "method": {"name": "r²SCAN+rVV10", "program": "dft"}, "notes": ["A learned potential took the relaxation's first steps, and DFT finished it. No distortion of lower symmetry was looked for, except any that an order of spins or orbitals brings, so the crystal may be unstable against one.", "The values with spin–orbit coupling rest on a further run, with no atom moved. All the others leave it out. In our tests on four compounds of Pb, formation energies lay 0.12 eV per atom below measured enthalpies on average without the coupling, and 0.03 below with it.", "The hull is built from a list of measured and predicted phases of these elements, in the same method. Most of those were relaxed by a learned potential and then loosely by DFT, which in a few left the potential's cell as it was.", "Without spin–orbit coupling, which lowers free atoms of Tl, Pb, Bi and Po, the cohesive energy is too high.", "A label such as Tl1 counts that element's sites, in the structure's order.", "The formation energy is relative to hcp Tl, fcc Pb and solid Br₂.", "Our list of phases has no other structure of this formula, so none was compared."], "caution": "Some of these results are doubtful; see the notes after them.", "values": {"formation_energy_eV_per_atom": -0.934, "energy_above_hull_meV_per_atom": 47, "cohesive_energy_eV_per_atom": 2.88, "band_gap_eV": 0.0, "states_at_fermi_level_per_eV_per_atom": null, "unenhanced_sommerfeld_coefficient_mJ_per_K2_per_mol_of_atoms": null, "density_g_per_cm3": 6.36, "volume_Å3_per_atom": 33.97, "magnetic_order": "none", "formation_energy_with_spin_orbit_eV_per_atom": -0.851, "band_gap_with_spin_orbit_eV": 0.0, "states_at_fermi_level_with_spin_orbit_per_eV_per_atom": null, "dimensions_of_bonding": 3, "is_polar": false, "nearest_neighbours_Å": {"Pb–Br": 2.97, "Tl–Br": 3.19}, "neighbours": {"Tl1": "9 Br (6 at 3.33 and 3 at 3.86 Å)", "Tl2": "7 Br (1 at 3.19, 4 at 3.28 and 2 at 3.33 Å)", "Pb": "6 Br (2 at 2.97, 2 at 3.00 and 2 at 3.04 Å) [PbBr₆ octahedron, angles 85 to 96°]", "Br1": "2 Pb at 2.97 Å and 3 Tl (1 at 3.19 and 2 at 3.86 Å)", "Br2": "2 Pb at 3.04 Å and 2 Tl at 3.33 Å", "Br3": "1 Pb at 3.00 Å and 4 Tl (2 at 3.28 and 2 at 3.33 Å)"}, "lowest_mixture_of_other_formulas": [{"formula": "TlPb2Br5", "space_group": "P2_1/c", "share_of_atoms": 0.48, "formation_energy_eV_per_atom": -1.051, "structure_is_from": "the Materials Project"}, {"formula": "Tl3PbBr5", "space_group": "P2_12_12_1", "share_of_atoms": 0.27, "formation_energy_eV_per_atom": -1.0, "structure_is_from": "the Materials Project"}, {"formula": "Tl2Br3", "space_group": "C2/c", "share_of_atoms": 0.25, "formation_energy_eV_per_atom": -0.826, "structure_is_from": "the Materials Project"}], "energy_above_that_mixture_meV_per_atom": 47}, "structure": {"cell": {"a": 13.313, "c": 4.427}, "sites": [["Tl", "2c", "1/3", "2/3", 0], ["Tl", "3f", 0.287, 0, 0], ["Pb", "3g", 0.676, 0, 0.5], ["Br", "3f", 0.5268, 0, 0], ["Br", "3f", 0.8321, 0, 0], ["Br", "6k", 0.1939, 0.4544, 0.5]], "relaxed_in": "r²SCAN+rVV10", "before_relaxation": {"source": "a calculated one from the Alexandria database", "space_group": "P-62m", "cell": {"a": 13.739, "c": 4.535}, "sites": [["Tl", "2c", "1/3", "2/3", 0], ["Tl", "3f", 0.2899, 0, 0], ["Pb", "3g", 0.6733, 0, 0.5], ["Br", "3f", 0.5281, 0, 0], ["Br", "3f", 0.8222, 0, 0], ["Br", "6k", 0.1984, 0.4512, 0.5]]}}, "notes_on_the_results": {"notes": ["Through its 9 Br, Tl1 shares faces with 5 Tl, edges with 6 Pb, and corners with 9 Tl. Through its 7 Br, Tl2 shares faces with 2 Tl, edges with 2 Tl and 4 Pb, and corners with 6 Tl and 2 Pb. Through its 6 Br, Pb shares edges with 8 Tl and 2 Pb, and corners with 2 Tl.", "No moments survive from a start with parallel spins.", "In our runs, under 1% of the halogen-rich crystals that began from a measured structure were metals without moments. So the real crystal may distort, split its valences or take moments, and have a gap, though HSE06 seldom opened one in such a metal's own structure.", "No value is given for the states at the Fermi level or the Sommerfeld coefficient, since the states vary too steeply with energy there for an average to describe them."], "on_the_method": {"known_error": "On compounds with a large volume per atom in our tests, it missed measured formation enthalpies by 0.06 eV per atom and volumes by 1.7% on average. Its competing phases and elements may have used any of our builds. Put on one zero, their energies agreed within 0.13 meV per atom in nine of ten, but about one magnetic run in fifty ended in another state."}}, "run_times": {"relaxation_and_ground_state": ["The learned potential PET-MAD, first guess at the structure, which DFT may not use (20 atoms): 11 s on 4 vCPUs (AMD EPYC).", "r²SCAN+rVV10 single point, 2 runs (20 atoms): 18 s (63 k-points, light settings) and 51 s (20 k-points, spin-polarised) on 4 vCPUs (Intel Xeon).", "r²SCAN+rVV10 single point (20 atoms, 63 k-points, spin-polarised, light settings): 9 s on 16 vCPUs (AMD EPYC).", "r²SCAN+rVV10 relaxation, 2 runs (20 atoms): 29 s (81 k-points, 8 steps) and 29 s (176 k-points, 2 steps) on 16 vCPUs.", "r²SCAN+rVV10 single point with band energies (20 atoms, 81 k-points, bands at 64 k-points): 19 s on 16 vCPUs (AMD EPYC).", "r²SCAN+rVV10 single point with density of states (20 atoms, 63 k-points, 504-point k-mesh for the density of states): 34 s on 16 vCPUs (Intel Xeon).", "r²SCAN+rVV10+SOC single point with density of states (20 atoms, 63 k-points, 504-point k-mesh for the density of states): 91 s on 16 vCPUs (Intel Xeon).", "Together these used 62 vCPU-minutes."]}}